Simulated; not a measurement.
{"formula": "Si", "space_group": "Fd-3m", "property": "the electronic and static permittivities, Born charges and optical vibrations at Γ", "method": {"name": "the dielectric response, starting from the crystal as relaxed in HSEsol", "program": "our DFT code", "run_in": "HSEsol", "as_run": ["Our DFT code calculated the response to a field and the vibrations at Γ by perturbation theory in HSEsol, for the relaxed crystal."], "by_quantity": ["birefringence: HSEsol, of the electrons alone, at long wavelengths; in size", "refractive index: HSEsol, of the electrons alone, at long wavelengths"], "in_general": "Perturbation theory gives the electronic permittivity and, except in most magnets, the Born charges. Where it can't take the ground state's functional, another stands in. Harmonic vibrations give the ions' part. Against measurements, r²SCAN's electronic permittivity was typically 5% off (HSE06's 2%), at worst 31% high or 66% low, and the top frequency 3%. Across 120 crystals, r²SCAN's static permittivity was typically 4% off below 20, and 21% above. Our DFT code gives the electrons' response and force constants. A repeat uses VASP. Our own scripts take slopes where runs give only forces or Berry phases, impose symmetry and sum rules, find the modes, and apply Gonze and Lee's formulas."}, "notes": ["Our DFT code calculated the response to a field and the vibrations at Γ by perturbation theory in HSEsol, for the relaxed crystal.", "The Born charges are zero by symmetry."], "values": {"electronic_permittivity": 11.32, "static_permittivity": 11.3, "refractive_index": 3.364, "birefringence": 0, "lowest_optical_vibration_at_Γ_in_cm⁻¹": 532, "highest_vibration_at_Γ_without_the_longitudinal_shift_in_cm⁻¹": 532, "highest_vibration_at_Γ_with_the_longitudinal_shift_in_cm⁻¹": 532}, "structure": {"origin_choice": 2, "cell": {"a": 5.418}, "sites": [["Si", "8a", 0.125, 0.125, 0.125]], "relaxed_in": "HSEsol", "starting_structure": "a measured one from the Crystallography Open Database"}, "notes_on_the_results": {"notes": ["Electronic permittivity ε∞, with the ions held: 11.32. Well below the gap and above the vibrations, the mean gives a refractive index of 3.364.", "No vibration is polar, so the static permittivity is the same.", "Optical vibrations at Γ in cm⁻¹: 532 (×3)."]}, "run_times": {"this_calculation": ["Our DFT code, HSEsol DFPT Γ-point phonons with their ground state (2 atoms, 7×7×7 k-mesh): 17 s on 16 vCPUs (Intel Xeon).", "Our DFT code, HSEsol single point (2 atoms, 5×5×5 k-mesh): 6 s on 16 vCPUs (Intel Xeon).", "Our DFT code, HSEsol DFPT permittivity and Born charges with their ground state (2 atoms, 5×5×5 k-mesh, 6×6×6 k-mesh for the field's response in a reduced basis, 4×4×4 k-mesh for the exact exchange in that response): 22 s on 16 vCPUs (Intel Xeon).", "Together these used 12 vCPU-minutes."]}}